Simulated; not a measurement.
{"formula": "Ti3PdAl4", "space_group": "P4/mmm", "property": "electric field gradients and quadrupole couplings", "method": {"name": "r²SCAN", "program": "our DFT code", "known_error": "In our tests on 74 crystals, 83 quadrupole couplings of various elements lay typically 10% from the measured ones, and within 25% four times in five, though small ones can be far off."}, "notes": ["The gradients are for atoms at rest. Vzz is the tensor's principal value of largest size. A coupling is the size of eQVzz/h, for the isotope's tabulated quadrupole moment Q (Stone, IAEA, INDC(NDS)-0833, 2021). A site's number counts its element's sites in the structure's order.", "The gradient at Pd is what is left of large parts that cancel. In our repeats of gradients over 0.3 × 10²¹ V/m² that passed our other checks, our DFT code's and VASP's sizes differed by over a quarter at 3 of 36 sites of Pd and 12 of 55 of Pt."], "caution": "Some of these results are doubtful; see the notes after them.", "structure": {"cell": {"a": 2.857, "c": 15.314}, "sites": [["Ti", "1a", 0, 0, 0], ["Ti", "2g", 0, 0, 0.2624], ["Pd", "1b", 0, 0, 0.5], ["Al", "2h", 0.5, 0.5, 0.1306], ["Al", "2h", 0.5, 0.5, 0.3894]], "relaxed_in": "r²SCAN", "starting_structure": "a calculated one from the Alexandria database"}, "values": {"sites": {"Ti1": {"Vzz_1e21_V_per_m2": 3.0, "asymmetry": 0.0, "isotope": "49Ti", "quadrupole_coupling_size_MHz": 17.9, "highest_NQR_line_MHz": 3.84}, "Ti2": {"Vzz_1e21_V_per_m2": 3.42, "asymmetry": 0.0, "isotope": "49Ti", "quadrupole_coupling_size_MHz": 20.4, "highest_NQR_line_MHz": 4.38}, "Pd": {"Vzz_1e21_V_per_m2": 5.96, "asymmetry": 0.0, "isotope": "105Pd", "quadrupole_coupling_size_MHz": 95.1, "highest_NQR_line_MHz": 28.5}, "Al1": {"Vzz_1e21_V_per_m2": -2.36, "asymmetry": 0.0, "Vzz_axis": "along c", "isotope": "27Al", "quadrupole_coupling_size_MHz": 8.36, "highest_NQR_line_MHz": 2.51}, "Al2": {"Vzz_1e21_V_per_m2": -0.95, "asymmetry": 0.0, "Vzz_axis": "along c", "isotope": "27Al", "quadrupole_coupling_size_MHz": 3.38, "highest_NQR_line_MHz": 1.01}}}, "ground_state": {"method": "r²SCAN", "program": "our DFT code", "energy_above_hull_meV_per_atom": 19, "magnetic_order": "none"}, "notes_on_the_results": {"notes": ["By Löwdin's projections, Al1's p orbital along the axis of Vzz holds 0.99 electrons, and the two across it 0.77 each on average; Al2's p orbital along the axis of Vzz holds 0.87 electrons, and the two across it 0.77 each on average. These counts move charge from anions to cations, so they compare only between sites with like neighbours, and to about 0.03 electron. In our tests such counts followed large changes of a gradient, but not always those of about 10%.", "At Ti1, Ti2 and Pd, a coarser mesh of k-points may change the gradient by up to a quarter, or by 0.04 × 10²¹ V/m² where it is small."]}, "run_times": {"this_property": ["Our DFT code, r²SCAN single point with electric field gradients (8 atoms, 3,136 k-points): 13 s on 16 vCPUs (AMD EPYC).", "Our DFT code, r²SCAN single point with electric field gradients (8 atoms, 1,452 k-points): 13 s on 4 vCPUs (AMD EPYC).", "Our DFT code, r²SCAN single point (8 atoms, 864 k-points): 12 s on 4 vCPUs (AMD EPYC).", "Together these used 5.1 vCPU-minutes."]}}